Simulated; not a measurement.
{"formula": "NaCaAlF6", "space_group": "P321", "property": "Pockels effect", "method": {"name": "r²SCAN perturbation theory for χ⁽²⁾, the Raman tensors, the Born charges and the vibrations at Γ, in a clamped cell at 0 K and at low optical frequency", "program": "The DFT code, with our own scripts for combining those by Veithen, Gonze and Ghosez's formula", "known_error": "In our tests on ten bulk crystals with gaps over 1.5 eV in r²SCAN, a main entry was typically 16% from the measured one and 0.6 to 1.3 times it, but three or four times off against films of AlN and GaN, and other entries were rougher."}, "notes": ["r is in Voigt's notation, with x along a and z along c. Symmetry gives the entries that aren't listed, and all change sign in the inverted crystal.", "Each largest value is over all polarisations of the light and directions of the field. The field's sense, which isn't given, is the one that makes r positive, and its parts' signs follow that.", "A field E changes the refractive index n by −n³rE/2.", "The remaining notes are on the crystal's structure and ground state.", "The gap of a halide in r²SCAN is typically 25 to 35% too narrow, by our tests."], "structure": {"cell": {"a": 8.913, "c": 5.055}, "sites": [["Na", "3e", 0.2877, 0, 0], ["Ca", "3f", 0.6284, 0, 0.5], ["Al", "1b", 0, 0, 0.5], ["Al", "2d", "1/3", "2/3", -0.0004], ["F", "6g", 0.0852, 0.8913, 0.2992], ["F", "6g", 0.1428, 0.5542, 0.2076], ["F", "6g", 0.2248, 0.7492, 0.7919]], "relaxed_in": "r²SCAN", "starting_structure": "a measured one from the Crystallography Open Database"}, "values": {"largest_r_pm_per_V": 1.19, "largest_n3r_pm_per_V": 3.16, "largest_n3r_over_the_permittivity_along_the_field_pm_per_V": 0.57, "of_the_largest_r": {"light_polarised": "at θ = 85° from z and φ = 30° from x", "field": "along b", "electrons_part_pm_per_V": 0.28, "ions_part_pm_per_V": 0.92, "clamped_permittivity_along_the_field": 5.53, "vibrations_that_give_most": [{"frequency_cm-1": 98, "part_pm_per_V": 0.21, "kinetic_energy": "79% on F and 11% on Ca"}, {"frequency_cm-1": 571, "part_pm_per_V": 0.18, "kinetic_energy": "57% on Al and 43% on F"}, {"frequency_cm-1": 292, "part_pm_per_V": 0.13, "kinetic_energy": "64% on F, 18% on Ca and 15% on Na"}]}, "r_pm_per_V": {"r11": -1.18, "r41": -0.11}, "electrons_parts_pm_per_V": {"r11": -0.28, "r41": 0.0}, "ions_parts_pm_per_V": {"r11": -0.9, "r41": -0.11}, "refractive_indices_for_light_polarised": {"across c": 1.383, "along c": 1.382}}, "ground_state": {"method": "r²SCAN", "program": "dft", "energy_above_hull_meV_per_atom": 0, "magnetic_order": "none"}, "notes_on_the_results": {"notes": ["The electrons' response keeps r²SCAN's own gap, which is about 8.2 eV on its k-mesh, though a mesh can miss the band edges. The cell is clamped, as above its acoustic resonances, so the part that a piezoelectric strain adds is left out.", "The product n³r is largest for about the same light and field as r.", "The ratio of n³r to the clamped permittivity along the field is largest for about the same light and field as r."]}, "run_times": {"this_property": ["r²SCAN DFPT Raman tensors and χ⁽²⁾ with their ground state (27 atoms, 12 k-points, 36-point k-mesh for the density and further k-points of its own for the field's response): 79 s on 16 vCPUs (Intel Xeon).", "r²SCAN DFPT Γ-point phonons, permittivity and Born charges with their ground state (27 atoms, 36 k-points, further k-points of its own for the field's response): 2.9 min on 4 vCPUs (Intel Xeon 6975P-C).", "Together these used 33 vCPU-minutes."]}}